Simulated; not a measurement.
{"reaction": "InCl2(NEtMe) → InCl(NEtMe) + Cl", "what": "Loss of Cl from dichloro(ethylmethylamido)indium as a radical, in the gas", "ligands": {"NEtMe": "ethylmethylamido"}, "about": "Each species is calculated as one uncharged molecule in vacuum, in its lowest form found, whatever its form in a real solid, liquid or vapour. Molecules are chosen to fill series, and some have never been made.", "series": ["Loss of Cl from MCl2(NEtMe) as a radical, in the gas", "Loss of X from In(NEtMe)X2 as a radical, in the gas", "Loss of Cl from InCl2Z as a radical, in the gas"], "method": {"program": "The DFT code, in Gaussian basis sets, with all electrons and scalar relativity (X2C).", "structures": "Shapes, conformers and spins were searched with the learned potential OrbMol-v2. The lowest few of each spin were then relaxed in PBE0-D3(BJ), which also gave the harmonic vibrations. That used x2c-TZVPPall on C and H, and the energies' basis on other atoms.", "energies": "Single points on those structures, each with a search for lower electronic states, in x2c-TZVPPall (quadruple zeta from K on) with added diffuse functions, and with no counterpoise correction. Open shells are unrestricted, and so is a singlet where that lowers it. Each species has the spin that is lowest in ωB97M-V, which is the main method. ωB97M(2) is a double hybrid.", "CCSD(T)": "On restricted Hartree–Fock orbitals, in x2c-TZVPPall, plus MP2's change on going to x2c-QZVPPall with added diffuse functions. Hf to Hg instead have cc-pwCVTZ-PP and cc-pwCVQZ-PP, with core potentials. The valence is correlated, with any shells just under it, and the rest is frozen. It isn't extrapolated to a complete basis.", "thermal_terms": "An ideal gas at 1 bar, of rigid rotors with PBE0-D3(BJ)'s unscaled harmonic vibrations. The entropy of modes under about 100 cm⁻¹ is damped by Grimme's formula. Only one conformer counts, so entropies and free energies of floppy molecules are rough. All the methods share these terms, and the spin–orbit shift.", "charges_and_bond_orders": "Intrinsic charges and spin populations come from the DFT code's own form of intrinsic atomic orbitals, and bond orders are Wiberg–Mayer indices in similar orbitals.", "spin_orbit_coupling": "Its shift is that of self-consistent two-component PBE0, in a triple-zeta basis with spin–orbit core potentials on heavy atoms. A light degenerate radical has its first-order lowering instead, and a free F, Cl or Br atom has its hydride's shift plus that lowering (an atom's from the DFT code's built-in PBE atom)."}, "check_against_measurements": "This reaction counts as unchecked, as the check had too few cases like it. On 36 measured main-group bond enthalpies (nearly all to H, halogens or alkyls, and none of them to Ga or In), ωB97M-V is off by a mean of 10 kJ/mol (3.1%), and passes the marks that were set beforehand.", "check_of_the_search": "Of 139 random reactions that were searched again, with 2.5 times the effort and other random starts, 0 of 263 species and 2 of 32 saddles came out over 4 kJ/mol lower. The largest fall in a barrier was 41 kJ/mol (13%). The reaction enthalpies moved by a mean of 0.1 kJ/mol (0.04%). That leaves out 1 whose repeat hadn't ended.", "products_less_reactants": {"enthalpy_at_298_K_kJ_per_mol": {"ωB97M-V": 368.9, "PBE0-D3(BJ)": 356.3, "r²SCAN-D4": 352.4, "ωB97M(2)": 372.4, "CCSD(T)": 356.7}, "agreement": "The 5 values agree on its sign. They span 20 kJ/mol, or 5% of ωB97M-V's.", "its_parts_kJ_per_mol": {"ωB97M-V electronic energy": 378.6, "spin–orbit shift": -3.2, "PBE0-D3(BJ) zero-point energy": -10.3, "heating to 298 K": 3.7}, "PBE0-D3(BJ)_entropy_at_298_K_J_per_mol_K": 157, "ωB97M-V_Gibbs_energy_at_1_bar_kJ_per_mol": {"298 K": 322, "500 K": 290, "700 K": 258}, "D3(BJ)_dispersion's_part_of_PBE0's_value_kJ_per_mol": 3.7}, "the_broken_bond_in_PBE0-D3(BJ)": {"ligand": "Cl", "distances_Å": {"In–Cl": 2.322}, "bond_order": 0.88, "relaxed_force_constant_N_per_m": 207, "ligand's_intrinsic_charge_e": -0.38, "ligand's_Bader_charge_e": -0.59, "electronic_energy_to_part_the_unrelaxed_fragments_kJ_per_mol": 389, "their_relaxation_afterwards_kJ_per_mol": {"the rest": -26, "the ligand": 0}}, "ceilings_on_the_rate": {"method": "A rough ceiling, as no path was searched: the equilibrium constant, times the rate at which the two products would rejoin if every collision of hard spheres 5 Å across did so, and at most kT/h. A barrier to rejoining, a change of spin or the need to line up makes the real rate lower, perhaps by powers of ten. It's the forward rate alone, in the high-pressure limit, so a small molecule at a reactor's pressure can be far slower, and a surface far faster. The rates aren't checked against measurements, and an error of 10 kJ/mol changes one 8-fold at 300 °C. The methods share their entropies, whose error can be tenfold too, and isn't in the spread.", "200 °C": {"log10_of_the_rate_per_s": {"ωB97M-V": -22.7, "PBE0-D3(BJ)": -21.3, "r²SCAN-D4": -20.9, "ωB97M(2)": -23.1, "CCSD(T)": -21.3}, "spread_across_methods_in_powers_of_ten": 2.2, "in_ωB97M-V": {"set_by": "the products' parting", "ΔH_kJ_per_mol": 370, "log10_of_the_prefactor_of_exp(−ΔH/RT)_per_s": 18.1}}, "300 °C": {"log10_of_the_rate_per_s": {"ωB97M-V": -15.6, "PBE0-D3(BJ)": -14.4, "r²SCAN-D4": -14.1, "ωB97M(2)": -15.9, "CCSD(T)": -14.5}, "spread_across_methods_in_powers_of_ten": 1.8, "in_ωB97M-V": {"set_by": "the products' parting", "ΔH_kJ_per_mol": 370, "log10_of_the_prefactor_of_exp(−ΔH/RT)_per_s": 18.1}}, "400 °C": {"log10_of_the_rate_per_s": {"ωB97M-V": -10.6, "PBE0-D3(BJ)": -9.6, "r²SCAN-D4": -9.3, "ωB97M(2)": -10.9, "CCSD(T)": -9.7}, "spread_across_methods_in_powers_of_ten": 1.5, "in_ωB97M-V": {"set_by": "the products' parting", "ΔH_kJ_per_mol": 370, "log10_of_the_prefactor_of_exp(−ΔH/RT)_per_s": 18.1}}}, "species": [{"species": "InCl2(NEtMe)", "name": "dichloro(ethylmethylamido)indium", "formula": "C3H8Cl2InN", "spin": "singlet", "starts_relaxed": {"by the learned potential": 32, "by DFT, until clearly higher": 2}, "in_PBE0-D3(BJ)": {"bonds_to_the_centre": [{"ligand": "Cl", "count": 1, "distances_Å": {"In–Cl": 2.322}, "bond_order": 0.88, "relaxed_force_constant_N_per_m": 207, "ligand's_intrinsic_charge_e": -0.38}, {"ligand": "Cl", "count": 1, "distances_Å": {"In–Cl": 2.307}, "bond_order": 0.9, "relaxed_force_constant_N_per_m": 218, "ligand's_intrinsic_charge_e": -0.36}, {"ligand": "NEtMe", "count": 1, "distances_Å": {"In–N": 1.989}, "bond_order": 0.95, "relaxed_force_constant_N_per_m": 325, "ligand's_intrinsic_charge_e": -0.26}], "angles_degrees": {"Cl–In–Cl": [115], "Cl–In–N": [114, 131]}, "centre's_charge_e": {"intrinsic": 1.0, "Bader": 1.61}, "dipole_moment_D": 3.49, "highest_filled_level_eV": -6.68, "orbital_gap_eV": 4.73, "zero_point_energy_kJ_per_mol": 294.2, "entropy_at_298_K_J_per_mol_K": 438, "strongest_harmonic_infrared_bands_[cm⁻¹,km/mol]": [[374, 72], [1203, 63], [1272, 56], [2968, 71], [2985, 165]], "atoms_Å": "In 0.000 0.000 0.000; Cl 1.329 0.355 1.871; Cl -2.170 0.756 0.207; C -1.104 -0.856 -2.916; C 0.348 -1.248 -2.786; N 0.927 -0.905 -1.510; C 2.316 -1.281 -1.383; H -1.239 0.223 -2.808; H -1.722 -1.353 -2.164; H -1.490 -1.138 -3.896; H 0.449 -2.332 -2.948; H 0.929 -0.766 -3.587; H 2.712 -1.004 -0.405; H 2.932 -0.787 -2.146; H 2.447 -2.364 -1.503"}}, {"species": "InCl(NEtMe)", "name": "chloro(ethylmethylamido)indium", "formula": "C3H8ClInN", "spin": "doublet", "⟨S²⟩_in_ωB97M-V": 0.755, "starts_relaxed": {"by the learned potential": 32, "by DFT, until clearly higher": 4}, "in_PBE0-D3(BJ)": {"bonds_to_the_centre": [{"ligand": "Cl", "count": 1, "distances_Å": {"In–Cl": 2.491}, "bond_order": 0.77, "relaxed_force_constant_N_per_m": 106, "ligand's_intrinsic_charge_e": -0.52}, {"ligand": "NEtMe", "count": 1, "distances_Å": {"In–N": 2.557}, "bond_order": 0.32, "relaxed_force_constant_N_per_m": 21, "ligand's_intrinsic_charge_e": 0.17}], "angles_degrees": {"Cl–In–N": [77]}, "centre's_charge_e": {"intrinsic": 0.35, "Bader": 0.67}, "centre's_intrinsic_spin_population": -0.02, "dipole_moment_D": 4.62, "highest_filled_level_eV": -6.29, "orbital_gap_eV": 3.33, "zero_point_energy_kJ_per_mol": 283.9, "entropy_at_298_K_J_per_mol_K": 430, "strongest_harmonic_infrared_bands_[cm⁻¹,km/mol]": [[266, 69], [1411, 24], [2976, 18], [3057, 34], [3135, 29]], "atoms_Å": "In 0.000 0.000 0.000; Cl -1.436 1.344 1.529; C 1.606 -0.342 3.200; C 0.376 -1.213 3.319; N -0.222 -1.509 2.052; C -1.423 -2.276 2.144; H 2.063 -0.189 4.179; H 2.351 -0.803 2.548; H 1.341 0.638 2.800; H -0.379 -0.729 3.955; H 0.614 -2.166 3.817; H -1.674 -2.714 1.177; H -1.357 -3.066 2.900; H -2.245 -1.606 2.432"}}, {"species": "Cl", "name": "chlorine atom", "formula": "Cl", "smiles": "[Cl]", "spin": "doublet", "⟨S²⟩_in_ωB97M-V": 0.752}], "run_times": ["search over shapes, conformers and spins, with the learned potential OrbMol-v2, 2 runs (14 to 15 atoms): 55 to 74 s each on 4 vCPUs (AMD EPYC).", "PBE0-D3(BJ) relaxations and vibrations, in the DFT code, 2 runs (14 to 15 atoms): 243 to 361 s each on 8 vCPUs (AMD EPYC).", "single points in four functionals, with PBE0's charges and bond orders, in the DFT code, 2 runs (14 to 15 atoms): 105 to 147 s each on 8 vCPUs (AMD EPYC).", "PBE0-D3(BJ) relaxations and vibrations, in the DFT code (1 atoms): 5 s on 4 vCPUs (Intel Xeon).", "single points in four functionals, with PBE0's charges and bond orders, in the DFT code (1 atoms): 7 s on 4 vCPUs (Intel Xeon).", "PBE0 single points without and with spin–orbit coupling, in the DFT code, 3 runs (2 to 15 atoms): 3 to 204 s each on 4 vCPUs (AMD EPYC).", "CCSD(T) in a triple-zeta basis, and MP2 in a quadruple-zeta one, in the DFT code, 2 runs (14 to 15 atoms): 228 to 717 s each on 16 vCPUs (AMD EPYC).", "CCSD(T) in a triple-zeta basis, and MP2 in a quadruple-zeta one, in the DFT code (1 atoms): 4 s on 4 vCPUs (AMD EPYC).", "PBE0-D3(BJ) single points of the two unrelaxed fragments, in the DFT code (14 atoms): 13 s on 4 vCPUs (AMD EPYC)."]}